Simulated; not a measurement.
{"formula": "RbCoTiSe3", "space_group": "P2_1/m", "property": "effective masses", "method": {"name": "r²SCAN without spin–orbit coupling or phonons, as the bare bands' conductivity masses, averaged over each edge's carriers at 300 K", "program": "The DFT code and BoltzTraP2 26.3.1", "known_error": "We have no test on magnets, whose masses depend strongly on the functional."}, "notes": ["A carrier's mass is the harmonic mean over directions.", "The distance to the next band is the least at one k-point, among the states within 0.1 eV of the edge.", "The moments are held in their order, which a real crystal may have lost at 300 K. Another order, even of nearly the same energy, can halve or double a heavy mass.", "Values are capped at 50 mₑ. A heavier mass is only rough, and the interpolation's noise can make it far too light.", "Coordinates of k are in the reciprocal axes of the conventional cell.", "The remaining notes are on the crystal's structure and ground state.", "A non-collinear magnetic order, of which none was calculated, may be lower.", "r²SCAN's large moments can open a gap in a chalcogenide or pnictide of Fe, Co or Ni that is really a metal, as FeSe is, though a real gap may also be over twice as wide.", "r²SCAN can choose the wrong magnetic order, or give one to a crystal that really has none.", "r²SCAN puts the magnetic metals Cr, Fe and Co too low in energy beside many of their compounds, so this crystal's energy above the hull may be too high."], "caution": "Some of these results are doubtful; see the notes after them.", "structure": {"cell": {"a": 8.902, "b": 3.745, "c": 9.779, "beta": 115.22}, "sites": [["Rb", "2e", 0.239, 0.25, 0.2552], ["Co", "2e", 0.0791, 0.25, 0.608], ["Ti", "2e", 0.6917, 0.25, 0.1635], ["Se", "2e", 0.1218, 0.25, 0.864], ["Se", "2e", 0.5246, 0.25, 0.8643], ["Se", "2e", 0.7779, 0.25, 0.4457]], "relaxed_in": "r²SCAN", "starting_structure": "a calculated one from the Alexandria database"}, "values": {"electron_mass_mₑ": 1.2, "electron_masses_by_direction_mₑ": {"along b": 0.52, "at 13° from [101]": 2.3, "at 7° from [10−1]": 10}, "electron_density_of_states_mass_mₑ": 2.0, "effective_density_of_conduction_states_at_300_K_per_cm3": 6.9e+19, "conduction_bottom_at": "zone-boundary point k = (0, 0, 0.5)", "distance_to_the_next_conduction_band_of_its_spin_eV": 0.06, "hole_mass_mₑ": 2.4, "hole_masses_by_direction_mₑ": {"along [101]": 1.5, "along b": 1.8, "at 6° from [10−1]": "over 50"}, "hole_density_of_states_mass_mₑ": 5.6, "effective_density_of_valence_states_at_300_K_per_cm3": 3.3e+20, "valence_top_at": "near k = (0.15, 0.07, −0.13)", "distance_to_the_next_valence_band_of_its_spin_eV": 0.13}, "ground_state": {"method": "r²SCAN", "program": "dft", "energy_above_hull_meV_per_atom": 2, "magnetic_order": "antiferromagnetic"}, "notes_on_the_results": {"notes": ["Holes, whose edge lies at a point near k = (0.15, 0.07, −0.13): 1.47 mₑ along [101], 1.76 along b and 210 at 6° from [10−1], with a harmonic mean of 2.39. Their density-of-states mass, with all bands and valleys, is 5.62 mₑ. At the edge's own wavevector, the next band of its spin lies 0.60 eV lower. Among the states within 0.1 eV of the edge, that vertical distance falls to about 0.13 eV.", "HSE06 puts the valence top at Γ, so the holes' masses may differ from these.", "The gap of these bands, 0.37 eV, is well under HSE06's, 0.84, but HSE06 can overstate the gaps of such compounds, so either may be the nearer.", "The real crystal may be a metal, without these band edges.", "The remaining notes are on the crystal's structure and ground state.", "Against the structure on which the magnetic orders were first compared, the lowest one's relaxation strains the crystal by up to 1.2% and shifts atoms by up to 0.12 Å."]}, "run_times": {"this_property": ["r²SCAN single point with band energies, 7 runs (12 atoms, 144 k-points, spin-polarised): from 38 s (bands at 1 k-point) to 3.9 min (bands at 320 k-points) on 16 vCPUs (Intel Xeon), summing to 12 min.", "BoltzTraP2, band interpolation and Boltzmann transport (12 atoms, 10 bands, 519 irreducible k-points): 27 s on 4 vCPUs (AMD EPYC).", "Together these used 3.3 vCPU-hours."]}}